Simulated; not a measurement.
{"material": "amorphous Al₄₂Ba₃₅Si₂₃ oxide", "family": "silicate glasses and oxynitrides", "design": {"base": "Al", "second": "Si", "second_percent": 23, "third": "Ba", "third_percent": 35, "fourth": null, "fourth_percent": 0, "nitrogen": 0}, "nominal_atomic_percent": {"Al": 17.21, "Ba": 14.34, "O": 59.02, "Si": 9.43}, "method": "One cell of this glass, which learned potentials quenched from the melt and DFT then relaxed. One cell's values scatter about the glass's. Springs kept the hot anions from pairing. So fast a quench leaves more disorder than a real glass has, and the composition may really crystallise or unmix. VASP then calculated the cells in r²SCAN+rVV10 at one k-point, without spin. A cell counts as relaxed if no force is over 0.15 eV/Å. A learned potential proposes how the ions follow a strain or a field, and directions in which it slides are pinned. That can leave one cell's modulus a fifth too high. The moduli are Voigt's averages, an upper bound. Neighbours are counted within 1.32 times the cation's usual distance to its three nearest anions, and their means are over the cations. The mean bond length averages each kind of bond's median. The formation energy is from the elements' crystals and molecules, whose runs had their own cutoff and k-meshes, with no correction. The electrons' responses are plain r²SCAN's. The spectrum is of independent electrons on a finer mesh, with the empty bands raised by HSE06's shift. Tauc's line is fitted where α is 30,000 to 200,000 per cm, and no gap is given where it ends well below the cells' lowest transitions. The index is at 633 nm, from ε∞ in a finite field, with that spectrum's dispersion.", "check_against_measurements": {"summary": "Against measurements on dense films and bulk glasses of oxides and oxynitrides, this method's mean error, and its root-mean-square error in a change, were: density 1% low and 5% (45 cases); Young's modulus 18% low and 21% (29 cases); index 1% high and 3% (34 cases); dielectric constant κ 3% low and 37% (76 cases); Tauc gap 13% low and 23% (31 cases, and 1 with no value). Over amorphous materials of all sorts, they were 1% high and 2% for 50 bond lengths, and 1% high and 13% for 53 coordination numbers. No formation energy or thermal conductivity was compared.", "properties": {"density": {"bar": "met", "least_change_taken_as_resolved": "12%"}, "Young's modulus": {"bar": "missed, with an error in a change of 21% (23% among films), against a bar of 11% and 64% for predicting no change", "least_change_taken_as_resolved": "26%"}, "refractive index": {"bar": "missed, with an error in a change of 4.1% among films, against a bar of 3.5% and 19% for predicting no change", "least_change_taken_as_resolved": "7%"}, "dielectric constant κ": {"bar": "missed, with an error in a change of 37% (45% among films), against a bar of 15% and 90% for predicting no change", "least_change_taken_as_resolved": "45%"}, "Tauc gap": {"bar": "missed, with an error in a change of 23%, against a bar of 9% and 39% for predicting no change", "least_change_taken_as_resolved": "26%"}, "mean bond length": {"bar": "missed, with an error in a change of 2.7% among films, against a bar of 2% and 22% for predicting no change", "least_change_taken_as_resolved": "4%"}, "mean coordination number": {"bar": "missed, with an error in a change of 13% (15% among films), against a bar of 10% and 69% for predicting no change", "least_change_taken_as_resolved": "17%"}}}, "atoms_in_the_cell": {"Al": 18, "Ba": 15, "O": 62, "Si": 10}, "density_g_per_cm3": 3.911, "youngs_modulus_gpa": 65.874, "mean_coordination": 5.116, "mean_bond_length_angstrom": 2.235, "formation_energy_ev_per_atom": -3.215, "bulk_modulus_gpa": 54.646, "shear_modulus_gpa": 25.354, "failures": [], "structure_from_the_learned_potential": {"cubic_cell_side_angstrom": 11.766, "positions_angstrom": {"Al": [[6.228, 11.766, 6.501], [9.698, 6.671, 5.709], [1.692, 9.725, 3.145], [3.062, 8.234, 10.33], [10.424, 5.371, 11.189], [11.648, 8.121, 9.749], [0.257, 5.83, 7.309], [3.57, 11.335, 4.965], [10.894, 0.246, 5.116], [7.841, 5.672, 9.83], [8.718, 9.667, 2.094], [9.364, 4.397, 8.051], [5.076, 2.047, 4.528], [9.333, 8.232, 10.907], [11.392, 11.701, 2.009], [3.845, 11.0, 8.179], [9.107, 3.48, 1.306], [6.428, 3.249, 11.337]], "Ba": [[1.708, 0.041, 10.897], [3.328, 5.441, 4.981], [8.098, 0.76, 3.626], [5.725, 3.247, 7.537], [9.297, 0.57, 11.086], [2.15, 2.017, 3.082], [11.362, 6.681, 2.265], [1.371, 8.743, 6.523], [7.477, 4.853, 4.007], [11.001, 3.638, 4.597], [5.241, 11.087, 1.226], [6.335, 7.116, 0.5], [8.924, 9.911, 7.55], [2.771, 4.39, 10.933], [5.854, 8.848, 4.472]], "O": [[10.688, 2.949, 8.129], [3.509, 9.463, 11.662], [7.678, 5.454, 8.067], [0.31, 4.079, 2.392], [7.989, 7.095, 6.058], [0.233, 4.711, 11.59], [1.226, 2.325, 9.65], [3.795, 7.707, 6.528], [0.057, 7.25, 8.267], [0.987, 4.501, 8.175], [4.504, 11.186, 6.512], [6.066, 7.607, 7.841], [4.326, 0.226, 9.528], [10.251, 5.44, 6.934], [3.49, 4.233, 2.598], [1.973, 8.389, 2.019], [9.427, 0.572, 8.388], [7.129, 10.513, 5.802], [5.745, 2.856, 3.112], [1.025, 2.066, 7.024], [9.484, 8.561, 3.287], [9.894, 1.499, 5.897], [4.97, 3.318, 0.58], [10.789, 7.113, 11.047], [8.025, 7.321, 10.21], [9.727, 11.08, 2.106], [10.399, 8.278, 5.804], [3.233, 7.049, 0.038], [6.63, 11.534, 10.888], [8.671, 8.765, 0.621], [10.561, 2.694, 0.665], [1.447, 8.781, 10.019], [4.061, 3.065, 5.471], [7.829, 2.681, 0.404], [8.957, 3.16, 3.016], [5.909, 5.293, 2.147], [9.851, 5.848, 4.223], [2.165, 11.442, 7.939], [4.64, 8.438, 2.015], [11.451, 0.066, 0.294], [6.367, 1.519, 5.621], [1.555, 2.537, 0.648], [4.042, 9.322, 8.666], [10.239, 9.233, 9.778], [7.113, 10.162, 2.587], [5.873, 5.513, 6.157], [4.493, 0.503, 3.818], [1.348, 11.194, 2.313], [2.999, 9.824, 4.339], [0.21, 9.2, 3.987], [0.106, 11.396, 6.427], [11.331, 0.948, 3.584], [9.852, 10.637, 4.908], [6.511, 0.293, 8.201], [6.01, 2.195, 9.971], [9.363, 5.194, 0.811], [6.568, 4.861, 10.629], [0.976, 6.111, 5.772], [2.242, 0.573, 5.394], [9.463, 4.875, 9.764], [3.808, 6.978, 9.227], [8.417, 3.017, 7.434]], "Si": [[6.855, 6.437, 7.01], [3.315, 8.301, 1.105], [9.554, 1.828, 7.46], [0.616, 2.945, 8.354], [5.926, 0.573, 9.71], [4.419, 7.841, 7.986], [1.419, 0.51, 6.768], [10.41, 9.195, 4.442], [0.233, 3.419, 0.895], [4.984, 3.956, 2.102]]}}, "structure_relaxed_by_dft": {"cubic_cell_side_angstrom": 11.748, "positions_angstrom": {"Al": [[6.212, 11.733, 6.484], [9.649, 6.675, 5.695], [1.677, 9.69, 3.123], [3.072, 8.226, 10.309], [10.412, 5.357, 11.149], [11.657, 8.122, 9.721], [0.262, 5.828, 7.286], [3.558, 11.277, 4.963], [10.868, 0.265, 5.112], [7.815, 5.679, 9.82], [8.72, 9.65, 2.079], [9.33, 4.408, 8.029], [5.059, 2.003, 4.512], [9.348, 8.222, 10.867], [11.389, 11.697, 2.014], [3.842, 10.978, 8.188], [9.083, 3.509, 1.309], [6.417, 3.26, 11.312]], "Ba": [[1.702, 0.016, 10.887], [3.345, 5.47, 4.93], [8.065, 0.742, 3.592], [5.656, 3.213, 7.526], [9.301, 0.662, 11.047], [2.168, 2.027, 3.071], [11.258, 6.715, 2.225], [1.376, 8.73, 6.483], [7.456, 4.693, 4.152], [11.017, 3.664, 4.581], [5.213, 11.055, 1.203], [6.484, 7.094, 0.638], [8.878, 9.906, 7.56], [2.792, 4.429, 10.942], [5.879, 8.783, 4.454]], "O": [[10.651, 2.963, 8.09], [3.532, 9.427, 11.666], [7.664, 5.453, 8.06], [0.312, 4.1, 2.383], [7.936, 7.078, 6.039], [0.247, 4.724, 11.56], [1.184, 2.297, 9.64], [3.814, 7.74, 6.486], [0.096, 7.249, 8.242], [0.974, 4.499, 8.166], [4.491, 11.153, 6.513], [6.049, 7.604, 7.865], [4.334, 0.211, 9.547], [10.225, 5.461, 6.923], [3.506, 4.247, 2.586], [1.972, 8.349, 2.01], [9.399, 0.584, 8.363], [7.111, 10.485, 5.771], [5.726, 2.782, 3.083], [1.026, 2.073, 7.007], [9.412, 8.554, 3.316], [9.865, 1.525, 5.866], [4.971, 3.329, 0.579], [10.788, 7.094, 10.99], [8.019, 7.328, 10.193], [9.732, 11.055, 2.108], [10.368, 8.272, 5.805], [3.231, 7.013, 0.021], [6.666, 11.51, 10.873], [8.754, 8.696, 0.646], [10.535, 2.744, 0.636], [1.458, 8.799, 10.025], [4.039, 3.051, 5.415], [7.814, 2.699, 0.408], [8.968, 3.141, 3.008], [5.975, 5.243, 2.235], [9.781, 5.834, 4.214], [2.168, 11.433, 7.941], [4.648, 8.353, 2.034], [11.429, 0.132, 0.3], [6.35, 1.512, 5.615], [1.564, 2.544, 0.656], [4.041, 9.302, 8.689], [10.243, 9.23, 9.742], [7.096, 10.121, 2.517], [5.808, 5.506, 6.196], [4.491, 0.452, 3.817], [1.361, 11.165, 2.283], [2.969, 9.777, 4.333], [0.18, 9.191, 3.954], [0.093, 11.385, 6.425], [11.338, 0.953, 3.579], [9.822, 10.643, 4.907], [6.493, 0.288, 8.181], [6.02, 2.192, 9.956], [9.335, 5.217, 0.79], [6.543, 4.879, 10.631], [0.981, 6.095, 5.742], [2.246, 0.556, 5.39], [9.427, 4.851, 9.75], [3.733, 6.947, 9.165], [8.371, 3.033, 7.407]], "Si": [[6.818, 6.43, 7.022], [3.329, 8.245, 1.109], [9.516, 1.843, 7.429], [0.594, 2.941, 8.342], [5.936, 0.567, 9.702], [4.399, 7.834, 7.968], [1.417, 0.509, 6.765], [10.369, 9.195, 4.445], [0.241, 3.434, 0.885], [5.004, 3.937, 2.112]]}}, "run_times": ["melt and quench on the learned potential PET-MAD-S 1.6 (with VASP's single points, to correct its pressure), 6 runs (98 to 105 atoms): 4,172 to 11,579 s each on 4 vCPUs (AMD EPYC, Intel Xeon).", "r²SCAN+rVV10 relaxation in VASP, 6 runs (98 to 105 atoms): 538 to 1,623 s each on 16 vCPUs (AMD EPYC, Intel Xeon).", "r²SCAN response to a field in VASP, 4 runs (98 to 105 atoms): 1,173 to 1,836 s each on 16 vCPUs (AMD EPYC).", "r²SCAN+rVV10 force constants in VASP, 4 runs (98 to 105 atoms): 520 to 1,247 s each on 16 vCPUs (AMD EPYC, Intel Xeon).", "r²SCAN+rVV10 elastic constants in VASP, 5 runs (98 to 105 atoms): 836 to 1,800 s each on 16 vCPUs (AMD EPYC, Intel Xeon).", "HSE06 levels in VASP, 4 runs (98 to 105 atoms): 184 to 355 s each on 16 vCPUs (AMD EPYC, Intel Xeon).", "r²SCAN optical spectrum in VASP, 4 runs (98 to 105 atoms): 561 to 1,438 s each on 16 vCPUs (AMD EPYC, Intel Xeon).", "r²SCAN+rVV10 elastic constants in VASP, with no result: 815 s on 16 vCPUs (Intel Xeon)."]}